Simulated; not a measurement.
{"formula": "Hf3AlB4", "space_group": "Pmmm", "property": "optical response and colour of a metal", "method": {"name": "r²SCAN", "program": "dft", "known_error": "In our tests on 21 metals, its reflectance near 633 nm missed the measured one by 4 percentage points in the median, but by 19 to 28 in copper, TiN and AuAl₂, and in an earlier test by 38 in VN."}, "notes": ["The spectrum is that of independent particles, without local fields or spin–orbit coupling. The free electrons' damping isn't calculated, but taken as 0.1 eV. The transitions between bands are smeared by 0.1 eV, and their lifetimes, which would smooth peaks and dips, are left out.", "A reflectance is a flat surface's at normal incidence, and the colour is that of its mirror reflection in daylight. They and ε are means over polarisations. The film is free-standing and has that mean ε, and the sunlight is AM1.5G. The sphere is far smaller than the wavelength, and a value for a range is a mean over photon energy.", "The lowest plasmon is taken as the first energy at which ε₁ rises through zero with an ε₂ under 2, or under 5 if that zero is sharp. The strongest peak of energy loss can lie far higher. Over 8 eV ε₁ often grazes zero, so the plasmon can be many eV wide, and another zero could have counted. Its energy hasn't been tested against measurement."], "structure": {"cell": {"a": 3.149, "b": 3.523, "c": 8.574}, "sites": [["Hf", "1a", 0, 0, 0], ["Hf", "2s", 0.5, 0, 0.3093], ["Al", "1g", 0, 0.5, 0.5], ["B", "2r", 0, 0.5, 0.2136], ["B", "2t", 0.5, 0.5, 0.1086]], "relaxed_in": "r²SCAN", "starting_structure": "a calculated one from the Open Quantum Materials Database"}, "values": {"unscreened_plasma_energy_of_free_electrons_eV": 3.68, "least_unscreened_plasma_energy_over_polarisations_eV": 3.23, "polarisation_of_plasmon_and_onset": "along a", "lowest_plasmon_eV": 20.93, "interband_onset_eV": null, "reflectance_percent": {"450 nm": 51, "550 nm": 48, "633 nm": 48, "650 nm": 48}, "permittivity_at_633_nm": {"ε1": 6.0, "ε2": 18}, "interband_ε2": {"0.5 eV": 36, "0.75 eV": 30, "1 eV": 31, "1.25 eV": 28, "1.5 eV": 22, "2 eV": 18, "3 eV": 15, "5 eV": 9.6}, "colour_CIELAB": {"L*": 75, "a*": 0, "b*": -2, "C*": 2}, "sunlight_absorbed_by_an_opaque_piece_percent": 47, "daylight_through_a_10_nm_film_percent": 24, "width_of_hyperbolic_range_eV": 0.0, "absorption_of_a_small_sphere_in_water_um2_per_um3": {"400 to 700 nm": 12, "700 to 1350 nm": 5.3}, "mean_interband_ε2_from_800_to_2500_nm": 29}, "ground_state": {"method": "r²SCAN", "program": "dft", "energy_above_hull_meV_per_atom": 76, "magnetic_order": "none"}, "notes_on_the_results": {"notes": ["The free electrons' plasma energy is 3.68 eV (3.9 along a, 3.9 along b and 3.2 along c). The plasmon is given for light polarised along a, where the crystal conducts best. That polarisation's ε₁ first rises through zero at 0.70 eV, but with an ε₂ of 29 that is too damped to count as a plasmon. The lowest zero that is sharp, or has little loss, is the plasmon at 20.93 eV.", "For light polarised along a, the ε₂ of the transitions between bands is already over 1 at 0.3 eV, the lowest energy that is looked at, so no onset is given. A clear window, in which it stays under 1 just above the plasmon, is looked for only where the plasmon lies under 5 eV.", "At 633 nm, depending on the polarisation, it reflects 49% along a, 43% along b and 52% along c, a contrast of 9 points.", "The absorption of a small sphere of it in water has no strong, clear peak between 0.5 and 5 eV, but rises to 48 μm² per μm³ by 5 eV. The sphere's plasmon needs ε₁ near −3.5 and a small ε₂.", "From 3.80 eV to 6.48 eV, ε₁ is negative for one polarisation and positive for another, and that is the widest of several such stretches. But to count as hyperbolic it has to be larger in size than ε₂ in both, and no such range is 0.05 eV wide. Within that stretch it comes nearest at 5.92 eV, where ε is 0.67 + 8.7i along a, −2.7 + 11i along b and 2.0 + 8.3i along c."]}, "run_times": {"this_property": ["r²SCAN single point with independent-particle optics (8 atoms, 616 k-points, 308-point k-mesh for the optics, 95 bands, k·p interpolation between the k-points): 84 s on 4 vCPUs (AMD EPYC)."]}}